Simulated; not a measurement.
{"formula": "La3Te4", "space_group": "I-43d", "property": "the elastic constants, and the bulk, shear and Young's moduli, in a hybrid", "method": {"name": "small strains in a hybrid, starting from the crystal as relaxed in r²SCAN0", "program": "dft", "run_in": "r²SCAN0", "as_run": ["The DFT code strained the relaxed crystal in r²SCAN0. Its stresses are corrected for a coarse k-mesh by runs of r²SCAN. r²SCAN has next to no gap there, so that correction is rough. With unscreened exchange a metal's shear constants may be further off."], "in_general": "The crystal is strained slightly along each independent direction, in the hybrid that relaxed it and its own magnetic order. Each cell's atoms are relaxed on a coarse k-mesh, and r²SCAN's change of stress on a fine one corrects for that, except in a magnetic or correlated insulator, or where a strain nearly closes r²SCAN's gap. The moduli are Hill's means at 0 K. The DFT code relaxes the crystal and each strained cell's atoms, and gives the stresses. Our own scripts combine them and fit the constants.", "caveats": ["Those differ slightly, which adds to the error of any difference between the runs, and can by itself fail a check."]}, "caution": "Some of these results are doubtful; see the notes after them.", "structure": {"cell": {"a": 9.686}, "sites": [["La", "12a", 0.375, 0, 0.25], ["Te", "16c", 0.0749, 0.0749, 0.0749]], "relaxed_in": "r²SCAN0", "starting_structure": "a measured one from the Crystallography Open Database"}, "values": {"bulk_modulus_in_GPa": 58, "shear_modulus_in_GPa": 17, "Young's_modulus_in_GPa": 46}, "notes_on_the_results": {"notes": ["The DFT code strained the relaxed crystal in r²SCAN0. Its stresses are corrected for a coarse k-mesh by runs of r²SCAN. r²SCAN has next to no gap there, so that correction is rough. With unscreened exchange a metal's shear constants may be further off.", "Elastic constants in GPa (atoms relaxed under strains of about 2%): C₁₁ = 75.5, C₁₂ = 49.7, C₄₄ = 20.3.", "A polycrystal, by Hill's mean: bulk modulus 58.3 GPa, shear modulus 16.9 GPa, Young's modulus 46.3 GPa, Poisson's ratio 0.37.", "A strain moves atoms by up to 0.13 Å, so a constant may depend on the strain's size.", "With 27 k-points on the coarse mesh in place of 8, the bulk and shear moduli are 59.4 and 14.9 GPa, and single strains' stiffnesses move by up to 14%.", "Held at the hybrid's lattice and not its own, and with its atoms relaxed, r²SCAN gives a bulk modulus of 56.4 GPa and a shear modulus of 23.4 GPa."], "on_the_method": {"caveats": ["With 27 k-points on the coarse mesh in place of 8, the bulk and shear moduli are 59.4 and 14.9 GPa, and single strains' stiffnesses move by up to 14%."]}}, "run_times": {"this_calculation": ["r²SCAN relaxation in a fixed cell for the elastic constants, 3 runs (14 atoms, 7×7×7 k-mesh): from 31 s (3 steps) to 4.3 min (6 steps) on 16 vCPUs, summing to 7.1 min.", "r²SCAN0 relaxation in a fixed cell for the elastic constants, 2 runs (14 atoms, 2×2×2 k-mesh): 3.9 min (5 steps) and 5.8 min (7 steps) on 16 vCPUs (AMD EPYC).", "r²SCAN single point for the elastic constants, 4 runs (14 atoms): from 7 s (2×2×2 k-mesh) to 18 s (3×3×3 k-mesh) on 4 vCPUs, summing to 49 s.", "r²SCAN single point for the elastic constants, 2 runs (14 atoms, 7×7×7 k-mesh): 26 to 30 s each on 16 vCPUs (AMD EPYC).", "r²SCAN0 single point for the elastic constants, 2 runs (14 atoms, 3×3×3 k-mesh): 2.5 to 4.5 min each on 16 vCPUs (AMD EPYC).", "Together these used 6.6 vCPU-hours."]}}